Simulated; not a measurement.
{"formula": "MnZn2", "space_group": "P6/mmm", "property": "relaxed structure and formation energy", "method": {"name": "r²SCAN", "program": "dft", "known_error": "On magnetic metals in our tests, it missed measured formation enthalpies by 0.08 eV per atom and volumes by 2% on average. Its competing phases and elements may have used any of our builds. Put on one zero, their energies agreed within 0.13 meV per atom in nine of ten, but about one magnetic run in fifty ended in another state."}, "notes": ["A learned potential took the relaxation's first steps, and DFT finished it. No distortion of lower symmetry was looked for, except any that an order of spins or orbitals brings, so the crystal may be unstable against one.", "The hull is built from a list of measured and predicted phases of these elements, in the same method. Most of those were relaxed by a learned potential and then loosely by DFT, which in a few left the potential's cell as it was.", "In our tests the cohesive energies of 22 transition metals missed by 0.4 eV per atom on average, and a compound carries its elements' errors in proportion.", "The states at the Fermi level are averaged over about 0.1 eV.", "The formation energy is relative to antiferromagnetic δ-Mn (lower in r²SCAN than its usual form) and hcp Zn.", "A non-collinear magnetic order, of which none was calculated, may be lower.", "r²SCAN can give a metal moments that are too large, or that the real one lacks, and can choose the wrong order.", "r²SCAN's large moments on Mn made several metals' volumes over 5% too large in our tests."], "caution": "Some of these results are doubtful; see the notes after them.", "structure": {"cell": {"a": 4.235, "c": 2.771}, "sites": [["Mn", "1a", 0, 0, 0], ["Zn", "2d", "1/3", "2/3", 0.5]], "relaxed_in": "r²SCAN", "before_relaxation": {"source": "a calculated one from the Alexandria database", "space_group": "P6/mmm", "cell": {"a": 4.242, "c": 2.719}, "sites": [["Mn", "1a", 0, 0, 0], ["Zn", "2d", "1/3", "2/3", 0.5]]}}, "values": {"formation_energy_eV_per_atom": -0.108, "energy_above_hull_meV_per_atom": 0, "cohesive_energy_eV_per_atom": 2.17, "band_gap_eV": 0.0, "states_at_fermi_level_per_eV_per_atom": 0.3, "unenhanced_sommerfeld_coefficient_mJ_per_K2_per_mol_of_atoms": 0.71, "density_g_per_cm3": 7.17, "volume_Å3_per_atom": 14.34, "magnetic_order": "antiferromagnetic", "kind_of_order_is_decided_in_this_method": true, "net_moment_μB_per_formula_unit": 0.0, "dimensions_of_bonding": 3, "is_polar": false, "nearest_neighbours_Å": {"Zn–Zn": 2.44, "Mn–Mn": 2.77}, "neighbours": {"Mn": "2 Mn at 2.77 Å and 12 Zn at 2.81 Å", "Zn": "5 Zn (3 at 2.44 and 2 at 2.77 Å) and 6 Mn at 2.81 Å"}, "lowest_mixture_of_other_formulas": [{"formula": "MnZn3", "space_group": "Pm-3m", "share_of_atoms": 0.667, "formation_energy_eV_per_atom": -0.101, "structure_is_from": "the Materials Project"}, {"formula": "MnZn", "space_group": "Pm-3m", "share_of_atoms": 0.333, "formation_energy_eV_per_atom": -0.111, "structure_is_from": "the Materials Project"}], "energy_above_that_mixture_meV_per_atom": -4}, "notes_on_the_results": {"notes": ["Another structure of this formula, one built by analogy with a form of MnBe₂, in space group P6_3/mmc, lies 4 meV per atom above the crystal, which counts as a tie, and has nearly the same volume.", "In its magnetic order, a distortion strains the crystal by up to 0.3%, which is averaged out in the structure that is given."]}, "run_times": {"relaxation_and_ground_state": ["The learned potential PET-OMat, first guess at the structure, which DFT may not use (3 atoms): 9 s on 4 vCPUs (Intel Xeon).", "r²SCAN single point, 14 runs (spin-polarised): from 5 s (3 atoms, 324 k-points) to 21 s (6 atoms, 650 k-points, light settings) on 4 vCPUs (Intel Xeon), summing to 2.2 min.", "r²SCAN single point, 2 runs (12 atoms, spin-polarised, light settings): 9 s (400 k-points) and 11 s (468 k-points) on 16 vCPUs (Intel Xeon).", "r²SCAN relaxation (3 atoms, 1,134 k-points, spin-polarised, 5 steps): 20 s on 4 vCPUs (Intel Xeon).", "r²SCAN relaxation, 4 runs (spin-polarised): from 8 s (6 atoms, 440 k-points, 5 steps) to 16 s (12 atoms, 288 k-points, 5 steps) on 16 vCPUs (Intel Xeon), summing to 50 s.", "r²SCAN single point with band energies (6 atoms, 1,040 k-points, bands at 408 k-points, spin-polarised): 16 s on 16 vCPUs (Intel Xeon).", "Together these used 34 vCPU-minutes."]}}